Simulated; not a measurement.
{"formula": "LaMgAu4Zn2", "space_group": "R-3m", "property": "plasma frequency and Fermi velocity", "method": {"name": "r²SCAN", "program": "The DFT code and BoltzTraP2 26.3.1", "known_error": "In our tests on 28 metals, its plasma frequencies missed the measured ones by 13% in the median and were mostly too high, most of all in the magnets Fe and FeSn, at 1.7 and 2.6 times the measured."}, "notes": ["BoltzTraP2 interpolated the bands from 391 irreducible k-points. The sums over the Fermi surface are at 300 K, without spin–orbit coupling. The plasma frequency is Drude's, unscreened. All electrons are taken to have one mean free path λ, which isn't calculated. Correlations that make electrons heavier are left out."], "values": {"plasma_frequency_eV": 5.46, "rms_fermi_velocity_1e5_m_per_s": 7.46, "resistivity_times_mean_free_path_1e-16_ohm_m2": 13.2, "lowest_plasma_frequency_eV": 3.42, "highest_plasma_frequency_eV": 6.24, "resistivity_times_mean_free_path_along_best_axis_1e-16_ohm_m2": 10.4, "resistivity_times_mean_free_path_along_worst_axis_1e-16_ohm_m2": 29.8}, "structure": {"cell": {"a": 4.48, "c": 26.968}, "sites": [["La", "3a", 0, 0, 0], ["Mg", "3b", 0, 0, 0.5], ["Au", "6c", 0, 0, 0.1286], ["Au", "6c", 0, 0, 0.3993], ["Zn", "6c", 0, 0, 0.2373]], "relaxed_in": "r²SCAN", "starting_structure": "a calculated one from the Alexandria database"}, "ground_state": {"method": "r²SCAN", "program": "dft", "energy_above_hull_meV_per_atom": 60, "magnetic_order": "none"}, "notes_on_the_results": {"notes": ["The plasma frequency is 6.24 eV in the ab plane and 3.42 along c, with a root mean square of 5.46. On their own k-mesh, these sums have 0.40 states per eV and atom at the Fermi level.", "The resistivity times λ is 10.4 × 10⁻¹⁶ Ω m² in the ab plane and 29.8 along c, with a harmonic mean of 13.2."]}, "run_times": {"this_property": ["r²SCAN single point with band energies (8 atoms, 338 k-points, bands at 60 k-points): 18 s on 4 vCPUs (AMD EPYC).", "r²SCAN single point with band energies, 4 runs (8 atoms, 338 k-points): from 10 s (bands at 144 k-points) to 18 s (bands at 320 k-points) on 16 vCPUs (AMD EPYC), summing to 56 s.", "BoltzTraP2, band interpolation and Boltzmann transport, 3 runs (8 atoms, 6 bands): from 13 s (144 irreducible k-points) to 16 s (60 irreducible k-points) on 4 vCPUs (Intel Xeon), summing to 43 s.", "Together these used 19 vCPU-minutes."]}}